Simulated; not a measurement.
{"formula": "Ca6GaN5", "space_group": "P6_3/mcm", "property": "point defect", "of": {"defect": "Li on Ca's site"}, "method": {"name": "r²SCAN supercell at one k-point, searched from several starting structures in PBEsol, corrected for its size, and set against HSE06's band edges", "program": "VASP 6.6.1, with our DFT code for the band edges and the permittivity, and pydefect 0.10.1 for the correction", "known_error": "Twenty-four acceptors' levels were 0.26 eV from measured ones on average, and mostly too deep; formation energies were 0.5 eV off for Schottky and Frenkel pairs, nearly all in halides, and a like calculation of neutral oxygen vacancies was 0.8 eV off."}, "notes": ["Charges from +1 to −1 were calculated, in a supercell of 72 atoms whose images lie 10.9 Å apart. There, at one mean-value k-point, away from Γ, VASP relaxed eight defect structures with PBEsol, and then, with r²SCAN, the best at each charge that the defect held. A relaxation stops, often at its first step in the second functional, once it is predicted to gain under 4 meV more in the first or 8 meV in the second, and that gain is counted. One that runs out of steps may have up to 50 meV left. The size correction (after Kumagai and Oba) uses a static permittivity of 13.4 to 14.7 by axis.", "N₂ is taken as no richer than at 1000 K and 1 bar, and all else is at 0 K.", "Only the nearest neighbours are listed, so longer bonds may be left out."], "structure": {"cell": {"a": 6.287, "c": 12.131}, "sites": [["Ca", "12k", 0.4099, 0, 0.1228], ["Ga", "2a", 0, 0, 0.25], ["N", "4d", "1/3", "2/3", 0], ["N", "6g", 0.7036, 0, 0.25]], "relaxed_in": "r²SCAN", "starting_structure": "a calculated one from the Materials Project"}, "values": {"host_band_gap_eV": 1.63, "stable_charges": [0, -1], "transition_levels": [{"charges": "0/-1", "above_valence_band_eV": 0.7, "below_conduction_band_eV": 0.93}], "formation_energy_with_fermi_level_at_valence_band_top_eV": {"0": 1.84, "-1": 2.54}, "formation_energy_with_fermi_level_in_mid_gap_eV": 1.72, "growth_for_these_energies": {"favours_the_defect": "most", "chemical_potentials_from_elements_at_0_K_eV": {"Li": -0.37, "Ca": -0.93}, "in_equilibrium_with": ["N₂ gas at 1000 K and 1 bar", "solid LiCaN from the Materials Project", "solid LiCaGaN₂ from the Materials Project"]}, "unpaired_electrons": {"0": 1, "-1": 0}, "capture_of_a_carrier": {"charge_before": 0, "captures": "electron", "zero_phonon_line_eV": 0.93, "relaxation_energy_eV": 0.4, "mean_phonon_energy_meV": 50, "huang_rhys_factor": 8.0, "classical_barrier_to_nonradiative_capture_eV": 0.17, "emission_peak_if_radiative_eV": 0.53, "emission_width_at_300_K_eV": 0.39}}, "ground_state": {"method": "r²SCAN", "program": "our DFT code", "energy_above_hull_meV_per_atom": 0, "magnetic_order": "none"}, "notes_on_the_results": {"notes": ["Aligned by the mean electrostatic potential, HSE06's valence-band top lies 0.47 eV below r²SCAN's, and its conduction-band bottom 0.10 eV above r²SCAN's, whose gap is 1.06 eV with the supercell's settings. Unless it is said below, a deep level stays put while those edges move, so its depth changes by that edge's shift.", "At a charge of −1, it has 3 N at 2.16 to 2.21 Å, where Ca had 5 N at 2.41 to 2.77 Å (of which 2 N are now 3.41 Å away), and lies 0.5 Å off the site. At a charge of 0, with one unpaired electron and 67% of the atoms' spin on two N, it has 3 N at 2.13 to 2.15 Å, where Ca had 5 N at 2.41 to 2.77 Å (of which 2 N are now 3.40 Å away), and lies 0.6 Å off the site.", "At a charge of 0 the defect can capture an electron from the conduction-band bottom, which frees 0.93 eV. The atoms then move, by 1.1 amu^½ Å in mass-weighted distance, and give 0.40 eV to phonons, so the emission peaks at 0.53 eV. Of that relaxation, 0.20 eV is the correction for the cell's size, mostly for the ions' polarisation beyond it. The motion and its forces are only those within the cell. By the forces that set off that motion, the phonons' mean energy is 50 meV, and so the Huang–Rhys factor is 8.0. That makes the band 0.33 eV wide at half its height in the cold, and 0.39 eV at 300 K. The two states' parabolas cross 0.17 eV up, which is the classical barrier to capture without light. Any error in HSE06's gap passes into these energies. Stiff modes rule the phonons' mean energy, so the Huang–Rhys factor is a lower bound. In our tests in GaN, this method's emission peaks were 0.15 to 0.9 eV too low.", "The remaining notes are on the crystal's structure and ground state.", "At its size, the gap in r²SCAN is typically 20 to 40% too narrow, by our tests, and can be under half the real one."]}, "run_times": {"this_property": ["Our DFT code, r²SCAN single point (24 atoms, 32 k-points): 11 s on 4 vCPUs (AMD EPYC).", "Our DFT code, HSE06 single point with band energies (24 atoms, 75 k-points, bands at 1 k-point): 2.5 min on 16 vCPUs (AMD EPYC).", "Our DFT code, r²SCAN single point with band energies (24 atoms, 75 k-points, bands at 4 k-points): 15 s on 4 vCPUs (AMD EPYC).", "Our DFT code, r²SCAN DFPT Γ-point phonons, permittivity and Born charges with their ground state (24 atoms, 75 k-points, further k-points of its own for the field's response): 82 s on 16 vCPUs (AMD EPYC).", "pydefect, finite-size charge corrections, 14 runs: 2 to 4 s each on 4 vCPUs (AMD EPYC), summing to 35 s.", "Its runs, timed or not, include those on the perfect crystal, and any on an element, but not those behind its hull of competing phases."]}}